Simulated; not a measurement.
{"step": "Ru(CH2CHCH2)2(cod)* + O* → Ru(cyclo[CCH2CH2CHCHCH2CH2CH])(CH2CHCH2)2* + OH*", "covered_by": "O*, 12 in the cell, or 7.5 a nm²", "abbreviations": {"cod": "1,5-cyclooctadiene, C8H12"}, "face": "Ru(0001)", "about": "Part of a network of reactions for the thermal atomic layer deposition of Ru on itself. The slab was cut from the crystal at rev-vdW-DF2's lattice (a = 2.711, c = 4.276 Å), and is 6.4 Å thick, with its lowest 50% of atoms held. In rev-vdW-DF2's tests of this slab with Cl, CO and an adatom, a finer k-mesh than the energies' moved an energy of adsorption by up to 0.01 eV (0.5%), a wider cell (where the site was the same) by 0.01 eV (0.6%), and more held layers by 0.07 eV (3.3%), where the percentages are of those energies' mean size.", "method": "Plane-wave PAW DFT in our DFT code. rev-vdW-DF2 made the structures and vibrations, from starts that learned potentials proposed, and r²SCAN+rVV10, optB88-vdW and RPBE are single points on those structures. optB88-vdW is close kin to rev-vdW-DF2, so their agreement shows little. RPBE has no dispersion, so it binds large fragments too weakly, to the slab and to each other. A star marks what is adsorbed. Energies are electronic, with no zero-point energy unless they say so. PET-MAD ran with D3 dispersion. The slab is Ru100, with its lowest 50 atoms held, in a cell of 1.59 nm² by 27.5 Å, with a dipole correction. Its k-mesh is 2×2 shifted for structures and 3×3 shifted for energies, which are extrapolated from a Gaussian smearing of 0.2 eV. Each energy had a search for lower electronic states. rev-vdW-DF2's also tested for a magnet, and the other methods have spin only where it found one. In a bond or a structure the slab's atoms are marked (s) and the layer's (l), and z is from the slab's highest atom under the layer alone. Atoms count as bonded within 1.22 times the sum of their covalent radii plus 0.1 Å, and hollows of different stacking aren't told apart. Wavenumbers are with the slab held still, so by the reduced mass the stretch of a bond to one of its atoms is too low, by up to about half where that atom is much the lighter. The layer is held still too, so the stretch of a heavy atom's bond to one of its light atoms can be several times too low. The layer's copies are spectators, and whatever the equation names is added to them. Every structure has that same count, which stay whole on the slab but are arranged anew, and its energy is taken against the layer alone, as its own search arranged it, which needn't be the lowest way. What is added can squeeze the spectators into the rest of a small cell, which can cost more than on a wide face at this coverage. Only a metal atom that is added, bare or in a complex, may bond to spectators, and not if one of its ligands is their like. Any other bond to one counts as another species, and so as another step. Whether such a layer would form, or last at a process's temperature, isn't tested here. Each reactant and product is at its lowest found, in a cell of its own with the whole layer. But Ru(CH2CHCH2)2(cod)* was sought by landing the free molecule, so a lower form may lie behind a barrier. A path may pass through such a form, and the values still count from the given one.", "the_layer_alone_in_rev-vdW-DF2": {"copies_by_their_bonds": {"O to 3 Ru": 12}}, "search": "The learned potential PET-MAD began 18 scans and 40 guesses with the bonds half made, tried tops in 64 further arrangements of the spectators, and refined the lowest. A further search put DFT's top on the clean face among the spectators. DFT tried only the lowest few paths, and a lower one may exist. Moves between sites, of the spectators too, are taken to be faster than the step.", "known_errors": ["Against 15 barriers of small molecules on Ru, Rh, Ir and NiAl, derived from measurements (three are those of functionals that match molecular beams, one of them RPBE), the mean absolute error was 0.41 eV (46% of the mean size) in rev-vdW-DF2, 0.50 (55%) in r²SCAN+rVV10, 0.35 (39%) in optB88-vdW and 0.16 (18%) in RPBE. On average rev-vdW-DF2 put the 7 from the gas 0.56 eV (77%) too low, the 5 splittings on the surface 0.29 eV (31%) too low and the 3 recombinations 0.28 eV (22%) too high. In rev-vdW-DF2, 29 differences between them of over 0.2 eV (0.87 on average) were 58% off, and 86% had the right sign. So rev-vdW-DF2 missed our pass mark (0.2 eV and 25%, with differences under 50% off and 85% right in sign). RPBE met it. Trends between faces are barely tested. No measured case had a halogen, a precursor or a large ligand, or was on Mo or a silicide.", "In all 26 whole reactions that were checked against tabulated enthalpies (of metal halides, carbonyls and RuO₄), all four methods put the way from the gaseous precursor to the film too far uphill, by a mean 1.6 to 1.9 eV a molecule (47% to 57% of the mean size). Their spread doesn't show this error, and how it's shared among the steps is unknown.", "That check is of clean faces. Among spectators only two values were checked, water's binding among O on Ru and CO's barrier to burning among O on Rh (with 0.44 of a layer, against the measured 0.5), and the mean absolute error was 0.18 eV (20% of the mean size) in rev-vdW-DF2, 0.33 (37%) in r²SCAN+rVV10, 0.18 (21%) in optB88-vdW and 0.27 (30%) in RPBE. These are too few for a pass.", "A lower arrangement may exist. A fragment that is no step's reactant has seldom had such a start.", "Of 161 random states and tops on covered faces, a search twice as long from another seed found one lower by over 0.1 eV for 29 (18%), by 1.12 eV at most, and only a higher one for 25. It found one for 1 of the 2 that had none.", "In 14 random cases with no spin in the narrower cells, VASP's r²SCAN+rVV10 gave the saddles' heights over their two ends within 0.008 eV of this program's on average (1.0% of their mean size), and 0.04 eV at worst."], "outcome": "The top is a saddle that was converged on DFT's forces, with a negative curvature along its mode. DFT relaxations from its two sides gave the structures before and after it. Those could stop at 0.05 eV/Å, so either may be a shelf and no true minimum.", "top_above_the_reactants_eV": {"covered": {"rev-vdW-DF2": 1.93, "r²SCAN+rVV10": 1.91, "optB88-vdW": 2.04, "RPBE": 2.72, "range": "0.81 eV, 38% of their mean size (0.13 eV without RPBE)"}, "clean": {"rev-vdW-DF2": 1.41, "r²SCAN+rVV10": 1.45, "optB88-vdW": 1.46, "RPBE": 1.86}}, "rise_of_the_top_from_the_clean_face_eV": {"rev-vdW-DF2": 1.22, "r²SCAN+rVV10": 1.29, "optB88-vdW": 1.12, "RPBE": 1.35, "range": "0.23 eV, 18% of their mean size (0.17 eV without RPBE)", "signs": "agree"}, "rates": {"about": "By transition-state theory, at kT/h over the highest in free energy of the top and the two sides, with no tunnelling, diffusion or count of equivalent paths. Where two fragments meet, a constant is per site, and is to be multiplied by both coverages. The adsorbate's atoms vibrate harmonically on a rigid slab, with imaginary modes and those under 50 cm⁻¹ raised to that, which understates the entropy of what is loosely bound. They leave out the layer's own vibrations and the entropy of its arrangements. The products apart have no energy here, so no rise to them is counted.", "°C": [200, 300, 400], "forward": {"rev-vdW-DF2_zero_point_change_to_the_top_eV": -0.22, "rev-vdW-DF2_prefactor_over_the_top_at_300_°C_per_s": "1.2e+12", "log10_rate_constant_per_s": {"rev-vdW-DF2": [-6.2, -3.0, -0.7], "r²SCAN+rVV10": [-6.0, -2.8, -0.6], "optB88-vdW": [-7.4, -3.9, -1.5], "RPBE": [-14.6, -9.9, -6.6], "range": [8.6, 7.1, 6.0], "range_without_RPBE": [1.4, 1.1, 0.9]}}}, "in_rev-vdW-DF2": {"apart": {"Ru(CH2CHCH2)2(cod)*": "C to 1 Ru (×2)", "O*": "O to 3 Ru"}, "along_the_path": {"before": {"eV_against_the_top_on_the_structures_mesh": -1.22, "parting_C30–H31_Å": 1.13, "forming_H31–O38_Å": 2.78, "bonded": "C to 1 Ru (×3); O to 3 Ru"}, "top": {"eV_against_the_top_on_the_structures_mesh": 0.0, "parting_C30–H31_Å": 1.41, "forming_H31–O38_Å": 1.25, "bonded": "C to 1 Ru (×4); H to 1 Ru; O to 2 Ru"}, "after": {"eV_against_the_top_on_the_structures_mesh": -0.21, "parting_C30–H31_Å": 1.88, "forming_H31–O38_Å": 1.01, "bonded": "C to 1 Ru (×4); H to 1 Ru; O to 2 Ru"}}, "at_the_top": {"bonds_to_the_slab_Å": {"C2–Ru(s)": [2.41], "H3–Ru(s)": [1.92], "C5–Ru(s)": [2.33], "C7–Ru(s)": [2.26], "C30–Ru(s)": [2.4], "O38–Ru(s)": [2.03, 2.1]}, "own_bonds_Å": {"Ru1–C2": 2.2, "C2–C5": 1.46, "C5–C7": 1.41, "Ru1–C10": 2.22, "Ru1–C13": 2.15, "C10–C13": 1.41, "Ru1–C15": 2.15, "C13–C15": 1.43, "Ru1–C18": 2.22, "Ru1–C20": 2.23, "C18–C20": 1.4, "C20–C22": 1.52, "C22–C25": 1.55, "Ru1–C28": 2.16, "C25–C28": 1.51, "Ru1–C30": 2.3, "C28–C30": 1.43, "C30–C32": 1.53, "C18–C35": 1.51, "C32–C35": 1.54, "H31–O38": 1.25}, "bader_charge_e": -0.48, "bader_charges_e": {"Ru1": 0.75, "C2": -0.26, "C5": -0.12, "C7": -0.13, "C10": -0.12, "C13": -0.07, "C15": -0.08, "C18": -0.11, "C20": -0.08, "C22": 0.05, "C25": 0.05, "C28": -0.07, "C30": -0.43, "C32": 0.03, "C35": 0.04, "O38": -0.94}, "work_function_eV": {"the_layer_alone": 6.06, "with_it": 4.56}, "wavenumbers_cm-1": "1349i 44 55 66 89 103 114 125 137 177 191 198 218 231 265 271 282 302 306 325 336 348 362 377 389 408 419 446 462 475 494 498 545 557 586 671 689 741 763 777 795 813 819 821 835 864 873 881 904 917 920 926 936 937 955 966 968 973 976 987 1008 1016 1045 1083 1123 1134 1158 1165 1171 1181 1197 1211 1214 1218 1236 1273 1274 1277 1306 1313 1325 1357 1374 1381 1389 1403 1417 1426 1458 1459 1462 1475 1481 2499 2832 2893 2926 2951 2968 2972 2984 2990 3001 3019 3022 3023 3025 3033 3038 3044 3074 3104 3108 3111", "to_the_nearest_spectators_Å": ["H34–O(l) 2.39", "H29–O(l) 2.51", "H34–O(l) 2.60"], "structure_Å": "Ru1 0.00 0.00 3.86; C2 0.91 1.16 2.23; H3 0.84 0.20 1.62; H4 1.92 1.51 2.45; C5 -0.13 2.18 2.08; H6 -1.17 1.85 2.20; C7 0.13 3.56 2.19; H8 -0.67 4.23 2.50; H9 1.14 3.90 2.43; C10 -0.33 1.42 5.53; H11 -1.07 2.20 5.34; H12 -0.50 0.84 6.44; C13 0.96 1.57 4.97; H14 1.20 2.46 4.40; C15 1.82 0.42 4.94; H16 2.73 0.49 4.34; H17 1.90 -0.23 5.81; C18 -1.53 -1.23 4.90; H19 -2.19 -0.56 5.46; C20 -0.28 -1.54 5.46; H21 -0.04 -1.05 6.41; C22 0.49 -2.82 5.22; H23 1.10 -3.04 6.11; H24 -0.22 -3.66 5.12; C25 1.42 -2.76 3.98; H26 2.44 -2.51 4.30; H27 1.49 -3.74 3.49; C28 1.00 -1.70 2.98; H29 1.86 -1.25 2.48; C30 -0.28 -1.70 2.33; H31 -1.17 -0.70 1.89; C32 -1.30 -2.72 2.84; H33 -0.79 -3.64 3.17; H34 -1.96 -3.05 2.02; C35 -2.23 -2.13 3.92; H36 -2.73 -2.96 4.46; H37 -3.04 -1.57 3.42; O38 -2.19 -0.11 1.49; Ru(s) 1.27 0.86 -0.13; Ru(s) -0.08 3.18 -0.03; Ru(s) -0.08 -1.56 -0.06; Ru(s) -2.82 -1.47 0.02; Ru(s) -1.49 0.80 -0.18; O(l) -4.13 -2.29 1.33; O(l) 3.96 -0.75 1.20; O(l) -1.28 -5.41 1.17"}}, "notes": ["Some of the clean face's values are from a cell of another width."], "doubts": ["Some of these results are doubtful; see the notes after them."], "notes_on_the_results": {"doubts": ["On PET-MAD 13 of 112 starts of Ru(CH2CHCH2)2(cod)* on the clean face broke up, so it may split as it lands. Its state is only the lowest that stayed whole."]}, "run_times": ["a search for a fragment's layers with the learned potential PET-MAD (137 atoms): 3,325 s on 16 vCPUs (AMD EPYC).", "anneals by molecular dynamics, and relaxations with a learned potential, and not DFT (112 atoms): 113 s on one shared H100.", "relaxations with a learned potential, and not DFT (112 atoms): 1 s on one shared H100.", "rev-vdW-DF2 relaxation of a slab in our DFT code, 4 runs (112 atoms): 83 to 99 s each on 16 vCPUs (AMD EPYC).", "rev-vdW-DF2 single point on a slab in our DFT code, with a search for lower electronic states, 3 runs (112 atoms): 66 to 700 s each on 16 vCPUs (AMD EPYC).", "a search for a fragment's poses with the learned potential PET-MAD (137 atoms): 1,658 s on 16 vCPUs (Intel Xeon).", "a search for a step's saddles with the learned potential PET-MAD, 3 runs (138 to 150 atoms): 1,219 to 2,783 s each on 16 vCPUs (AMD EPYC, Intel Xeon).", "a search for a fragment's poses among spectators with the learned potential PET-MAD (149 atoms): 546 s on 16 vCPUs (Intel Xeon).", "rev-vdW-DF2 search for a saddle and its ends in our DFT code, with the learned potential PET-MAD choosing the steps, 2 runs (150 atoms): 1,407 to 16,442 s each on 16 vCPUs (AMD EPYC, Intel Xeon).", "r²SCAN+rVV10 single point on a slab in our DFT code, with a search for lower electronic states, 2 runs (112 to 150 atoms): 411 to 496 s each on 16 vCPUs (AMD EPYC).", "optB88-vdW single point on a slab in our DFT code, with a search for lower electronic states, 2 runs (112 to 150 atoms): 93 to 138 s each on 16 vCPUs (AMD EPYC).", "RPBE single point on a slab in our DFT code, with a search for lower electronic states, 2 runs (112 to 150 atoms): 111 to 186 s each on 16 vCPUs (AMD EPYC).", "a run of our DFT code that needed more memory (150 atoms): 406 s on 16 vCPUs (AMD EPYC).", "rev-vdW-DF2 single point on a slab in our DFT code, with a search for lower electronic states (150 atoms): 556 s on 32 vCPUs (AMD EPYC).", "rev-vdW-DF2 force constants of an adsorbate by finite differences in our DFT code, 7 runs (150 atoms): 1,254 to 3,245 s each on 16 vCPUs (AMD EPYC, Intel Xeon)."]}